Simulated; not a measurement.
{"formula": "InP4N7", "space_group": "Pmn2_1", "property": "lattice thermal conductivity", "of": {"temperature_K": 300}, "method": {"name": "the phonons' Boltzmann equation with three-phonon, four-phonon and isotope scattering, and wave-like tunnelling between branches, on forces from r²SCAN", "program": "The DFT code, phono3py 4.13 and FourPhonon 1.3, with our own scripts for the force constants", "known_error": "In our test of r²SCAN near 300 K on 44 crystals that are bonded in three dimensions, it lay typically 13% above single crystals' measured values and 50% above polycrystals', and one in ten was off by a factor of 2."}, "notes": ["The crystal is taken as perfectly ordered, and any mixing of its elements on one kind of site, as in a solid solution, would usually lower the conductivity, and greatly if their masses differ widely.", "The conductivity is a mean over directions, for the perfect lattice as it is at 0 K, whether or not that survives to this temperature.", "The force constants were fitted to the forces in 70 randomly displaced supercells, with Born charges found by perturbation theory with r²SCAN.", "The strongest bonds set the cubic forces' share, which says little of a loosely held atom.", "The carriers' medians are weighted by the heat that each mode carries, and that of the free path needn't be the product of the other two. These medians follow whichever modes still carry the heat, so more scattering can raise them.", "Branches are counted from the lowest at each wavevector.", "The phonons' mesh has 243 wavevectors, and a listed mode's share of the heat is that of all its equivalent wavevectors together. The modes nearest Γ also stand for the longer waves that the mesh misses, so their shares, and those of the lowest frequencies, depend on the mesh.", "Tunnelling between branches is in the conductivity, and is left out of the shares of the heat and of the medians.", "Wavevectors q are in the reciprocal axes of the conventional cell.", "The remaining notes are on the crystal's structure and ground state.", "The gap in r²SCAN is typically 20 to 30% too narrow, by our tests."], "structure": {"cell": {"a": 12.233, "b": 4.982, "c": 4.672}, "sites": [["In", "2a", 0, 0.1729, 0], ["P", "4b", 0.119, 0.673, 0.4816], ["P", "4b", 0.2477, 0.8212, 0.9547], ["N", "2a", 0, 0.7485, 0.3692], ["N", "4b", 0.1345, 0.7532, 0.8101], ["N", "4b", 0.1511, 0.3699, 0.4084], ["N", "4b", 0.2133, 0.8794, 0.3066]], "relaxed_in": "r²SCAN", "starting_structure": "a calculated one from the Alexandria database"}, "values": {"conductivity_W_per_m_K": 6.9, "conductivity_by_axis_W_per_m_K": {"a": 4.7, "b": 8.0, "c": 8.0}, "isotopically_pure_conductivity_W_per_m_K": 7.0, "conductivity_in_100_nm_grains_W_per_m_K": 5.8, "conductivity_by_axis_within_one_100_nm_grain_W_per_m_K": {"a": 4.1, "b": 7.0, "c": 6.4}, "frequency_below_which_heat_is_carried_in_100_nm_grains_cm-1": {"50%": 247, "90%": 463}, "percent_of_heat_by_the_lowest_three_branches_in_100_nm_grains": 6, "lattice_thermal_diffusivity_mm2_per_s": 3.4, "isochoric_heat_capacity_MJ_per_m3_K": 2.02, "heat_carriers": {"median_free_path_nm": 10, "median_speed_km_per_s": 2.6, "median_lifetime_ps": 4.0, "percent_of_heat_capacity_that_carries_half_the_heat": 8.4}, "frequency_below_which_heat_is_carried_cm-1": {"50%": 235, "90%": 448}, "percent_of_heat_by_frequency_cm-1": {"0 to 100": 18, "100 to 200": 22, "200 to 300": 30, "300 to 400": 16, "400 to 500": 7, "500 to 600": 4, "over 600": 3}, "percent_of_heat_by_branch": {"1": 3, "2": 7, "3": 2, "4": 1, "5": 4, "6": 0, "7 to 72": 83}, "modes_that_carry_the_most_heat": [{"branch": 2, "at": "q = (0, 0, 1/9)", "equivalent_wavevectors": 2, "frequency_cm-1": 38, "speed_km_per_s": 4.4, "lifetime_ps": 66, "percent_of_heat": 4.1}, {"branch": 1, "at": "q = (0, 1/9, 0)", "equivalent_wavevectors": 2, "frequency_cm-1": 31, "speed_km_per_s": 3.5, "lifetime_ps": 46, "percent_of_heat": 1.7}, {"branch": 5, "at": "q = (0, 0, 1/9)", "equivalent_wavevectors": 2, "frequency_cm-1": 59, "speed_km_per_s": 4.2, "lifetime_ps": 29, "percent_of_heat": 1.7}, {"branch": 5, "at": "q = (1/3, 0, 0)", "equivalent_wavevectors": 2, "frequency_cm-1": 66, "speed_km_per_s": 4.6, "lifetime_ps": 17, "percent_of_heat": 1.5}, {"branch": 2, "at": "q = (0, 1/9, 0)", "equivalent_wavevectors": 2, "frequency_cm-1": 36, "speed_km_per_s": 4.5, "lifetime_ps": 22, "percent_of_heat": 1.3}, {"branch": 15, "at": "q = (1/3, 2/9, 2/9)", "equivalent_wavevectors": 8, "frequency_cm-1": 232, "speed_km_per_s": 5.0, "lifetime_ps": 5.2, "percent_of_heat": 1.0}, {"branch": 17, "at": "q = (1/3, 1/3, 1/9)", "equivalent_wavevectors": 8, "frequency_cm-1": 259, "speed_km_per_s": 4.7, "lifetime_ps": 4.3, "percent_of_heat": 0.7}, {"branch": 10, "at": "q = (0, 1/9, 2/9)", "equivalent_wavevectors": 4, "frequency_cm-1": 162, "speed_km_per_s": 5.1, "lifetime_ps": 6.0, "percent_of_heat": 0.7}], "heat_capacity_weighted_anharmonic_linewidth_percent_of_frequency": 1.0, "cubic_forces_at_classical_thermal_displacements_percent_of_harmonic": 11, "four_phonon_percent_of_heat_carrying_phonons_scattering": 9, "tunnelling_percent_of_conductivity": 5}, "ground_state": {"method": "r²SCAN", "program": "dft", "energy_above_hull_meV_per_atom": 61, "magnetic_order": "none"}, "notes_on_the_results": {"notes": ["The conductivity would be 17% higher without four-phonon scattering, and 1% lower in the relaxation-time approximation.", "Our own correction for the longest sound waves, which phono3py's mesh samples poorly, gives 5% of the conductivity.", "The grains' walls are taken to scatter every phonon. The conductivity in grains includes 0.33 W/(m K) of tunnelling, which was calculated again with the walls' scattering added to the modes' widths. The values by axis within one grain include tunnelling.", "Tunnelling isn't calculated again for the mean values without four-phonon scattering and with one isotope of each element, but is held at 0.33 W/(m K).", "By the fitted force constants, the lowest optical mode at Γ is 42 cm⁻¹, moving the atoms mostly along b, with 95% of its kinetic energy on In; and the lowest mode of the waves that double the cell, at q = (1/2, 0, 0), is 39 cm⁻¹, with 97% of its kinetic energy on In. Under 40 cm⁻¹ the fit can be off by tens of cm⁻¹, and can hide a weak instability. A mode can be low because its atoms are heavy, so these shares needn't show which atom is held most loosely.", "A separate calculation of its harmonic spectrum, by frozen waves, found no imaginary mode at its own wavevectors."]}, "run_times": {"this_property": ["Drawing of randomly displaced supercells: 3 s on 4 vCPUs (AMD EPYC).", "r²SCAN single point, 54 runs: from 6 s (120 atoms, 2 k-points) to 24 s (120 atoms, 2×2×2 k-mesh) on 16 vCPUs, summing to 10 min.", "r²SCAN single point, 20 runs: from 12 s (72 atoms, 3 k-points) to 19 s (72 atoms, 4 k-points) on 4 vCPUs (AMD EPYC), summing to 5.5 min.", "r²SCAN DFPT permittivity and Born charges with their ground state (24 atoms, 32 k-points, further k-points of its own for the field's response): 20 s on 16 vCPUs (AMD EPYC).", "phono3py and FourPhonon, phonon Boltzmann transport with three-phonon scattering and randomly sampled four-phonon processes, after a fit of force constants to given forces (24 atoms, 243 three-phonon q-points): 6.3 min on 16 vCPUs (AMD EPYC).", "Together these used 4.9 vCPU-hours."]}}